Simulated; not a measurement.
{"formula": "LaCuSe2", "space_group": "P2_1/c", "property": "phonon spectrum", "method": {"name": "harmonic phonons by finite displacements in r²SCAN+rVV10", "program": "The DFT code for the forces and phonopy 4.13 for the interpolation, with our own scripts for the force constants and sums", "known_error": "In our tests of r²SCAN on insulators without moments, the highest optical frequency at Γ, without any longitudinal shift, was typically 1.3% from the measured one (91 crystals) and the entropy at 298 K 1.2% (62), with nine in ten within about 6 and 4%, but one soft polar mode was 30% too low."}, "notes": ["The force constants are from frozen waves at 8 distinct wavevectors, on a superlattice that is at least 13 Å across.", "The sums over the modes are given whether or not the crystal survives to each temperature, and leave out anharmonicity and thermal expansion.", "An instability between the calculated wavevectors could be missed, as could a weak one to a uniform strain.", "The Debye temperature is that of a Debye spectrum with the same mean frequency, and can lie far from the usual one, which rests on the sound waves.", "The dispersion's lines are in the reciprocal axes of the conventional cell, and run from Γ up to the wave that doubles the primitive cell. A point with * is interpolated, which is least sure for the lowest branches, and can make a real mode imaginary. Without the LO–TO splitting, its longitudinal modes may be too low at ζ = 0, and any interpolated point is less sure.", "Wavevectors q are in the reciprocal axes of the conventional cell.", "The remaining notes are on the crystal's structure and ground state.", "A crystal with this formula and space group has been made, but this one began from another, predicted structure, and needn't have the same arrangement of atoms.", "r²SCAN+rVV10 puts Cu's and Ag's filled d levels too high, so such a compound's gap is typically 0.6 to 1.1 eV too narrow, and can close."], "caution": "Some of these results are doubtful; see the notes after them.", "structure": {"cell": {"a": 6.796, "b": 7.114, "c": 8.148, "beta": 107.51}, "sites": [["La", "4e", 0.2704, 0.2143, 0.4436], ["Cu", "4e", 0.2411, 0.7363, 0.6755], ["Se", "4e", 0.06, 0.7079, 0.8828], ["Se", "4e", 0.5004, 0.0084, 0.2294]], "relaxed_in": "r²SCAN+rVV10", "starting_structure": "a calculated one from the Alexandria database"}, "values": {"has_imaginary_modes": false, "highest_frequency_cm-1": 240, "optical_frequencies_at_gamma_cm-1": [32, 36, 50, 54, 62, 63, 70, 74, 76, 76, 80, 82, 85, 90, 94, 100, 104, 105, 106, 109, 111, 113, 122, 123, 128, 135, 137, 137, 150, 152, 154, 155, 167, 173, 174, 181, 182, 201, 201, 218, 222, 227, 227, 230, 233], "frequencies_at_zone_boundary_cm-1": {"q = (1/2, 0, 0)": [20, 31, 32, 34, 51, 51, 56, 58, 64, 66, 73, 75, 76, 77, 88, 89, 91, 94, 100, 103, 103, 106, 107, 109, 113, 122, 125, 127, 133, 136, 143, 144, 151, 158, 165, 171, 174, 177, 183, 200, 201, 201, 218, 221, 224, 229, 230, 233], "q = (0, 1/2, 0)": [33, 33, 41, 41, 54, 54, 60, 60, 70, 70, 73, 73, 78, 78, 88, 88, 89, 89, 93, 93, 103, 103, 115, 115, 123, 123, 129, 129, 136, 136, 149, 149, 155, 155, 158, 158, 180, 180, 198, 198, 204, 204, 209, 209, 226, 226, 232, 232], "q = (0, 0, 1/2)": [33, 33, 41, 41, 51, 51, 62, 62, 68, 68, 74, 74, 82, 82, 83, 83, 99, 99, 103, 103, 108, 108, 112, 112, 118, 118, 128, 128, 132, 132, 139, 139, 153, 153, 160, 160, 175, 175, 187, 187, 193, 193, 220, 220, 233, 233, 240, 240], "q = (1/2, 0, 1/2)": [34, 34, 44, 44, 52, 52, 60, 60, 66, 66, 73, 73, 77, 77, 78, 78, 98, 98, 106, 106, 109, 109, 114, 114, 127, 127, 130, 130, 134, 134, 137, 137, 153, 153, 159, 159, 173, 173, 182, 182, 193, 193, 220, 220, 233, 233, 235, 235], "q = (0, 1/2, 1/2)": [35, 35, 52, 52, 52, 52, 61, 61, 65, 65, 73, 73, 80, 80, 82, 82, 106, 106, 106, 106, 112, 112, 113, 113, 122, 122, 125, 125, 142, 142, 144, 144, 146, 146, 152, 152, 184, 184, 185, 185, 204, 204, 205, 205, 233, 233, 235, 235], "q = (1/2, 1/2, 0)": [40, 40, 42, 42, 48, 48, 53, 53, 65, 65, 75, 75, 78, 78, 86, 86, 92, 92, 98, 98, 103, 103, 115, 115, 125, 125, 131, 131, 135, 135, 148, 148, 154, 154, 161, 161, 181, 181, 199, 199, 203, 203, 207, 207, 226, 226, 232, 232], "q = (1/2, 1/2, 1/2)": [43, 43, 51, 51, 55, 55, 56, 56, 70, 70, 70, 70, 76, 76, 84, 84, 96, 96, 103, 103, 113, 113, 119, 119, 126, 126, 128, 128, 139, 139, 145, 145, 147, 147, 152, 152, 183, 183, 184, 184, 203, 203, 205, 205, 233, 233, 234, 234]}, "dispersion_cm-1": {"(ζ, 0, 0)": {"ζ = 0": [0, 0, 0, 32, 36, 50, 54, 62, 63, 70, 74, 76, 76, 80, 82, 85, 90, 94, 100, 104, 105, 106, 109, 111, 113, 122, 123, 128, 135, 137, 137, 150, 152, 154, 155, 167, 173, 173, 181, 182, 201, 201, 218, 222, 227, 227, 230, 233], "ζ = 1/4*": [19, 26, 30, 35, 45, 48, 56, 60, 64, 68, 71, 72, 75, 79, 80, 87, 89, 93, 98, 102, 104, 106, 109, 110, 121, 124, 127, 131, 135, 135, 135, 146, 149, 155, 167, 168, 172, 174, 178, 193, 201, 201, 218, 222, 224, 229, 230, 233], "ζ = 1/2": [20, 31, 32, 34, 51, 51, 56, 58, 64, 66, 73, 75, 76, 77, 88, 89, 91, 94, 100, 103, 103, 106, 107, 109, 113, 122, 125, 127, 133, 136, 143, 144, 151, 158, 165, 171, 174, 177, 183, 200, 201, 201, 218, 221, 224, 229, 230, 233]}, "(0, ζ, 0)": {"ζ = 0": [0, 0, 0, 32, 36, 50, 54, 62, 63, 70, 74, 76, 76, 80, 82, 85, 90, 94, 100, 104, 105, 106, 109, 111, 113, 122, 123, 128, 135, 137, 137, 150, 152, 154, 155, 167, 173, 173, 181, 182, 201, 201, 218, 222, 227, 227, 230, 233], "ζ = 1/4*": [21, 22, 31, 38, 46, 53, 58, 60, 66, 70, 70, 77, 78, 81, 82, 87, 88, 91, 96, 97, 104, 105, 112, 115, 118, 123, 126, 131, 135, 136, 145, 150, 151, 154, 158, 163, 176, 182, 185, 186, 201, 201, 214, 221, 226, 226, 231, 233], "ζ = 1/2": [33, 33, 41, 41, 54, 54, 60, 60, 70, 70, 73, 73, 78, 78, 88, 88, 89, 89, 93, 93, 103, 103, 115, 115, 123, 123, 129, 129, 136, 136, 149, 149, 155, 155, 158, 158, 180, 180, 198, 198, 204, 204, 209, 209, 226, 226, 232, 232]}, "(0, 0, ζ)": {"ζ = 0": [0, 0, 0, 32, 36, 50, 54, 62, 63, 70, 74, 76, 76, 80, 82, 85, 90, 94, 100, 104, 105, 106, 109, 111, 113, 122, 123, 128, 135, 137, 137, 150, 152, 154, 155, 167, 173, 173, 181, 182, 201, 201, 218, 222, 227, 227, 230, 233], "ζ = 1/4*": [20, 27, 34, 36, 51, 55, 59, 61, 64, 69, 72, 74, 74, 78, 81, 85, 90, 93, 100, 106, 108, 108, 110, 116, 118, 123, 124, 131, 131, 134, 138, 146, 151, 153, 155, 167, 174, 174, 180, 185, 196, 199, 219, 222, 229, 233, 234, 236], "ζ = 1/2": [33, 33, 41, 41, 51, 51, 62, 62, 68, 68, 74, 74, 82, 82, 83, 83, 99, 99, 103, 103, 108, 108, 112, 112, 118, 118, 128, 128, 132, 132, 139, 139, 153, 153, 160, 160, 175, 175, 187, 187, 193, 193, 220, 220, 233, 233, 240, 240]}}, "density_of_states": {"bin_width_cm-1": 20, "percent_of_modes": [0, 5, 9, 15, 9, 12, 13, 10, 5, 8, 5, 9, 0]}, "mean_frequency_cm-1": 125, "mean_frequency_by_element_cm-1": {"La": 97, "Cu": 122, "Se": 140}, "debye_temperature_of_the_mean_frequency_K": 239, "widest_gap_cm-1": 0, "zero_point_energy_meV_per_atom": 23.2, "vibrational_free_energy_meV_per_atom": {"50 K": 22, "100 K": 16, "200 K": -10, "298 K": -48, "600 K": -207, "1000 K": -478}, "vibrational_entropy_J_per_K_mol_atoms": {"50 K": 6.7, "100 K": 17.2, "200 K": 31.9, "298 K": 41.4, "600 K": 58.5, "1000 K": 71.1}, "isochoric_heat_capacity_J_per_K_mol_atoms": {"50 K": 11.0, "100 K": 18.8, "200 K": 23.1, "298 K": 24.1, "600 K": 24.7, "1000 K": 24.9}, "isochoric_specific_heat_at_298_K_J_per_g_K": 0.267, "mean_on_site_force_constant_N_per_m": {"La": 92, "Cu": 68, "Se": 108}, "rms_displacement_along_one_axis_at_298_K_Å": {"La": 0.11, "Cu": 0.14, "Se": 0.111}, "rms_displacement_along_one_axis_at_0_K_Å": {"La": 0.04, "Cu": 0.054, "Se": 0.045}, "rms_displacement_by_axis_at_298_K_Å": {"La": {"a": 0.1, "b": 0.138, "c": 0.085}, "Cu": {"a": 0.119, "b": 0.174, "c": 0.117}, "Se": {"a": 0.106, "b": 0.128, "c": 0.095}}}, "ground_state": {"method": "r²SCAN+rVV10", "program": "dft", "energy_above_hull_meV_per_atom": 46, "magnetic_order": "none"}, "notes_on_the_results": {"notes": ["No Born charges could be had, so the LO–TO splitting is left out near Γ, and the top of each band of modes may be too low. So may the highest frequency, and any gap between the bands may be too wide or not be real.", "The zone's boundary is listed only where a wave doubles the cell. The softest mode there has 72% of its kinetic energy on La and 26% on Se, and moves the atoms mostly along b. La moves furthest.", "The spectrum has no gap wider than 6 cm⁻¹.", "The remaining notes are on the crystal's structure and ground state.", "The crystal's relaxation moved far from the starting structure.", "The crystal lies 46 meV per atom above another structure of this formula, a measured one (COD 1532579) in space group P2_1/c too but with its atoms arranged differently."]}, "run_times": {"this_property": ["r²SCAN+rVV10 single point, 109 runs: from 25 s (16 atoms, 192 k-points) to 5.8 min (32 atoms, 96 k-points) on 16 vCPUs, summing to 4.2 h.", "phonopy, phonon spectrum and thermal properties from given force constants (16 atoms): 2 s on 4 vCPUs (AMD EPYC).", "phonopy, phonon density of states from given force constants (16 atoms): 2 s on 4 vCPUs (AMD EPYC).", "phonopy, phonon dispersion from given force constants (16 atoms): 1 s on 4 vCPUs (AMD EPYC).", "Together these used 67 vCPU-hours."]}}